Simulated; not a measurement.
{"formula": "Rb2NiF4", "space_group": "I4/mmm", "property": "lattice thermal conductivity", "of": {"temperature_K": 300}, "method": {"name": "the phonons' Boltzmann equation with three-phonon, four-phonon and isotope scattering but none by spins, and wave-like tunnelling between branches, on forces from r²SCAN+U", "program": "The DFT code, phono3py 4.13 and FourPhonon 1.3, with our own scripts for the force constants", "known_error": "In our test of r²SCAN near 300 K on 7 crystals with such strongly damped phonons, it was typically a factor of 1.4 from the measured value, and mostly too low. None of those was a metal or a magnet, or held hydrogen."}, "notes": ["The crystal is taken as perfectly ordered, and any mixing of its elements on one kind of site, as in a solid solution, would usually lower the conductivity, and greatly if their masses differ widely.", "The conductivity is a mean over directions, for the perfect lattice as it is at 0 K, whether or not that survives to this temperature.", "The force constants were fitted to the forces in 50 randomly displaced supercells, with Born charges found by perturbation theory with PBEsol+U, on the crystal as relaxed in that, with a U of 6.2 eV on Ni.", "The strongest bonds set the cubic forces' share, which says little of a loosely held atom.", "The carriers' medians are weighted by the heat that each mode carries, and that of the free path needn't be the product of the other two. These medians follow whichever modes still carry the heat, so more scattering can raise them.", "Branches are counted from the lowest at each wavevector.", "The phonons' mesh has 1,690 wavevectors, and a listed mode's share of the heat is that of all its equivalent wavevectors together. The modes nearest Γ also stand for the longer waves that the mesh misses, so their shares, and those of the lowest frequencies, depend on the mesh.", "Tunnelling between branches is in the conductivity, and is left out of the shares of the heat and of the medians.", "An element's sites are numbered in the order in which the structure lists them.", "The heat capacity and the diffusivity too are the vibrations' alone.", "Wavevectors q are in the reciprocal axes of the conventional cell.", "The remaining notes are on the crystal's structure and ground state.", "In our tests on five chlorides and bromides, the gap in r²SCAN with a U was up to 1.5 eV too narrow. We have tested no fluoride, whose gap may be several eV too narrow.", "r²SCAN+U can choose the wrong magnetic order, or give one to a crystal that really has none."], "caution": "Some of these results are doubtful; see the notes after them.", "structure": {"cell": {"a": 4.09, "c": 13.699}, "sites": [["Rb", "4e", 0, 0, 0.3535], ["Ni", "2a", 0, 0, 0], ["F", "4c", 0, 0.5, 0], ["F", "4e", 0, 0, 0.1462]], "relaxed_in": "r²SCAN+U (U = 2.4 eV on Ni)", "starting_structure": "a calculated one from the Materials Project"}, "values": {"conductivity_W_per_m_K": 3.0, "conductivity_by_axis_W_per_m_K": {"a": 3.5, "b": 3.5, "c": 2.0}, "isotopically_pure_conductivity_W_per_m_K": 3.0, "conductivity_in_100_nm_grains_W_per_m_K": 2.1, "conductivity_by_axis_within_one_100_nm_grain_W_per_m_K": {"a": 2.6, "b": 2.6, "c": 1.1}, "frequency_below_which_heat_is_carried_in_100_nm_grains_cm-1": {"50%": 58, "90%": 237}, "percent_of_heat_by_the_lowest_three_branches_in_100_nm_grains": 71, "lattice_thermal_diffusivity_mm2_per_s": 1.3, "isochoric_heat_capacity_MJ_per_m3_K": 2.3, "heat_carriers": {"median_free_path_nm": 27, "median_speed_km_per_s": 2.2, "median_lifetime_ps": 7.9, "percent_of_heat_capacity_that_carries_half_the_heat": 0.71}, "frequency_below_which_heat_is_carried_cm-1": {"50%": 40, "90%": 161}, "percent_of_heat_by_frequency_cm-1": {"0 to 50": 59, "50 to 100": 24, "100 to 150": 6, "150 to 200": 4, "200 to 250": 2, "250 to 300": 2, "over 300": 3}, "percent_of_heat_by_branch": {"1": 33, "2": 25, "3": 22, "4": 1, "5": 3, "6": 1, "7 to 21": 15}, "modes_that_carry_the_most_heat": [{"branch": 3, "at": "q = (1/13, 0, 1/5)", "equivalent_wavevectors": 8, "frequency_cm-1": 32, "speed_km_per_s": 4.1, "lifetime_ps": 33, "percent_of_heat": 5.5}, {"branch": 3, "at": "q = (1/13, 0, 0)", "equivalent_wavevectors": 4, "frequency_cm-1": 29, "speed_km_per_s": 4.5, "lifetime_ps": 38, "percent_of_heat": 4.7}, {"branch": 1, "at": "q = (1/13, 0, 0)", "equivalent_wavevectors": 4, "frequency_cm-1": 11, "speed_km_per_s": 1.9, "lifetime_ps": 190, "percent_of_heat": 4.1}, {"branch": 2, "at": "q = (0, 0, 1/5)", "equivalent_wavevectors": 2, "frequency_cm-1": 8, "speed_km_per_s": 1.6, "lifetime_ps": 520, "percent_of_heat": 3.1}, {"branch": 1, "at": "q = (0, 0, 1/5)", "equivalent_wavevectors": 2, "frequency_cm-1": 8, "speed_km_per_s": 1.6, "lifetime_ps": 520, "percent_of_heat": 3.1}, {"branch": 1, "at": "q = (1/13, 0, 1/5)", "equivalent_wavevectors": 8, "frequency_cm-1": 19, "speed_km_per_s": 2.5, "lifetime_ps": 35, "percent_of_heat": 2.2}, {"branch": 2, "at": "q = (1/13, 0, 1/5)", "equivalent_wavevectors": 8, "frequency_cm-1": 20, "speed_km_per_s": 2.7, "lifetime_ps": 25, "percent_of_heat": 1.8}, {"branch": 2, "at": "q = (1/13, 1/13, 1/5)", "equivalent_wavevectors": 8, "frequency_cm-1": 25, "speed_km_per_s": 2.5, "lifetime_ps": 32, "percent_of_heat": 1.8}], "heat_capacity_weighted_anharmonic_linewidth_percent_of_frequency": 4.3, "cubic_forces_at_classical_thermal_displacements_percent_of_harmonic": 27, "four_phonon_percent_of_heat_carrying_phonons_scattering": 9, "tunnelling_percent_of_conductivity": 7}, "ground_state": {"method": "r²SCAN+U", "program": "dft", "energy_above_hull_meV_per_atom": 0, "magnetic_order": "antiferromagnetic"}, "notes_on_the_results": {"notes": ["The forces are those of the antiferromagnetic state that was calculated, at 0 K. Its spins then have less symmetry than the crystal, so the fit averages the force constants over their domains, and misses the harmonic forces by 0.5%. Heat that the spins carry is left out, and so is their scattering of phonons. That scattering would lower the lattice's part, above all where the spins are disordered. In our test at 300 K, MnF₂, MnO and MnTe, and NiO and Fe₂O₃ with a U, came out at 0.7 to 1.4 times their measured conductivities, but Cr₂O₃ at 3.4 times.", "The conductivity would be 10% higher without four-phonon scattering, and 1% lower in the relaxation-time approximation.", "Our own correction for the longest sound waves, which phono3py's mesh samples poorly, gives 12% of the conductivity.", "The grains' walls are taken to scatter every phonon. The conductivity in grains includes 0.20 W/(m K) of tunnelling, which was calculated again with the walls' scattering added to the modes' widths. The values by axis within one grain include tunnelling.", "Tunnelling isn't calculated again for the mean values without four-phonon scattering and with one isotope of each element, but is held at 0.20 W/(m K).", "By the fitted force constants, the lowest optical mode at Γ is 80 cm⁻¹, moving the atoms mostly perpendicular to c, with 95% of its kinetic energy on Rb; and the lowest mode of the waves that double the cell, at the zone-boundary point q = (0, 0, 1), is 29 cm⁻¹, moving the atoms mostly perpendicular to c, with 54% of its kinetic energy on Rb, 26% on F (14% on F1 and 12% on F2) and 21% on Ni. Under 40 cm⁻¹ the fit can be off by tens of cm⁻¹, and can hide a weak instability. A mode can be low because its atoms are heavy, so these shares needn't show which atom is held most loosely.", "At 300 K its phonons are strongly damped. Heat then also shifts their frequencies, which is left out, and can change the value by a third or more.", "A separate calculation of its harmonic spectrum, by frozen waves, found no imaginary mode at its own wavevectors."]}, "run_times": {"this_property": ["Drawing of randomly displaced supercells: 1 s on 4 vCPUs (AMD EPYC).", "r²SCAN+U single point, 54 runs (spin-polarised): from 11 s (56 atoms, 4 k-points) to 47 s (70 atoms, 9 k-points) on 16 vCPUs (AMD EPYC), summing to 18 min.", "PBEsol+U single point, 2 runs (14 atoms, spin-polarised): 9 s (36 k-points) and 18 s (200 k-points) on 4 vCPUs (AMD EPYC).", "PBEsol+U relaxation (14 atoms, 36 k-points, spin-polarised, 5 steps): 11 s on 4 vCPUs (AMD EPYC).", "PBEsol+U single point with band energies, 2 runs (14 atoms, 200 k-points, spin-polarised): 11 s (bands at 44 k-points) and 14 s (bands at 74 k-points) on 16 vCPUs (AMD EPYC).", "PBEsol+U single point with band energies (14 atoms, 200 k-points, bands at 11 k-points, spin-polarised): 20 s on 4 vCPUs (AMD EPYC).", "PBEsol+U DFPT permittivity and Born charges with their ground state (14 atoms, 36 k-points, further k-points of its own for the field's response, spin-polarised): 18 s on 16 vCPUs (AMD EPYC).", "phono3py and FourPhonon, phonon Boltzmann transport with three-phonon scattering and randomly sampled four-phonon processes, after a fit of force constants to given forces (7 atoms, 1,690 three-phonon q-points): 4.2 min on 16 vCPUs (AMD EPYC).", "Together these used 6.2 vCPU-hours."]}}